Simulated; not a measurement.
{"formula": "LaYInGa", "space_group": "P4mm", "property": "optical response and colour of a metal", "method": {"name": "r²SCAN", "program": "dft", "known_error": "In our tests on 21 metals, its reflectance near 633 nm missed the measured one by 4 percentage points in the median, but by 19 to 28 in copper, TiN and AuAl₂, and in an earlier test by 38 in VN."}, "notes": ["The spectrum is that of independent particles, without local fields or spin–orbit coupling. The free electrons' damping isn't calculated, but taken as 0.1 eV. The transitions between bands are smeared by 0.1 eV, and their lifetimes, which would smooth peaks and dips, are left out.", "A reflectance is a flat surface's at normal incidence, and the colour is that of its mirror reflection in daylight. They and ε are means over polarisations. The film is free-standing and has that mean ε, and the sunlight is AM1.5G. The sphere is far smaller than the wavelength, and a value for a range is a mean over photon energy.", "r²SCAN misplaces the f levels of La, so the transitions from or to them are unreliable.", "The lowest plasmon is taken as the first energy at which ε₁ rises through zero with an ε₂ under 2, or under 5 if that zero is sharp. The strongest peak of energy loss can lie far higher. Over 8 eV ε₁ often grazes zero, so the plasmon can be many eV wide, and another zero could have counted. Its energy hasn't been tested against measurement."], "values": {"unscreened_plasma_energy_of_free_electrons_eV": 3.64, "least_unscreened_plasma_energy_over_polarisations_eV": 3.1, "polarisation_of_plasmon_and_onset": "across c", "lowest_plasmon_eV": 11.04, "interband_onset_eV": null, "reflectance_percent": {"450 nm": 60, "550 nm": 62, "633 nm": 61, "650 nm": 61}, "permittivity_at_633_nm": {"ε1": -4.0, "ε2": 26}, "interband_ε2": {"0.5 eV": 14, "0.75 eV": 31, "1 eV": 49, "1.25 eV": 42, "1.5 eV": 32, "2 eV": 26, "3 eV": 11, "5 eV": 5.2}, "plasmonic_quality_−ε1/ε2_at_633_nm": 0.15, "colour_CIELAB": {"L*": 83, "a*": -1, "b*": 2, "C*": 2}, "sunlight_absorbed_by_an_opaque_piece_percent": 39, "daylight_through_a_10_nm_film_percent": 19, "width_of_hyperbolic_range_eV": 0.0, "absorption_of_a_small_sphere_in_water_um2_per_um3": {"400 to 700 nm": 16, "700 to 1350 nm": 3.8}, "mean_interband_ε2_from_800_to_2500_nm": 36}, "structure": {"cell": {"a": 3.739, "c": 7.628}, "sites": [["La", "1a", 0, 0, 0], ["Y", "1a", 0, 0, 0.4719], ["In", "1b", 0.5, 0.5, 0.715], ["Ga", "1b", 0.5, 0.5, 0.259]], "relaxed_in": "r²SCAN", "starting_structure": "a calculated one from the Alexandria database"}, "ground_state": {"method": "r²SCAN", "program": "dft", "energy_above_hull_meV_per_atom": 80, "magnetic_order": "none"}, "notes_on_the_results": {"notes": ["The free electrons' plasma energy is 3.64 eV (3.9 across c and 3.1 along c). The plasmon is given for light polarised across c, where the crystal conducts best. That polarisation's ε₁ first rises through zero at 0.55 eV, but with an ε₂ of 26 that is too damped to count as a plasmon. The lowest zero that is sharp, or has little loss, is the plasmon at 11.04 eV.", "Up to 8 eV, the mean ε₂ of the transitions between bands has local peaks of 49 at 1.0 eV and 6.8 at 6.1 eV. For light polarised across c, the ε₂ of the transitions between bands is already over 1 at 0.3 eV, the lowest energy that is looked at, so no onset is given. A clear window, in which it stays under 1 just above the plasmon, is looked for only where the plasmon lies under 5 eV.", "At 633 nm, depending on the polarisation, it reflects 60% across c and 63% along c, a contrast of 3 points.", "Between 0.5 and 5 eV, a small sphere of it in water absorbs with its most prominent peak at 4.75 eV, where its cross-section for each volume is 104 μm² per μm³ and ε is −2.8 + 4.6i for the polarisation that absorbs most. The sphere's plasmon needs ε₁ near −3.5 and a small ε₂.", "From 1.32 eV to 1.64 eV, ε₁ is negative for one polarisation and positive for another, and that is the widest of several such stretches. But to count as hyperbolic it has to be larger in size than ε₂ in both, and no such range is 0.05 eV wide. Within that stretch it comes nearest at 1.48 eV, where ε is −2.9 + 32i across c and 2.8 + 34i along c."]}, "run_times": {"this_property": ["r²SCAN single point with independent-particle optics (4 atoms, 512 k-points, 72 bands, k·p interpolation between the k-points): 50 s on 4 vCPUs (AMD EPYC)."]}}